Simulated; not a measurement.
{"formula": "LaAu4In2", "space_group": "I4/mmm", "property": "Mössbauer parameters", "of": {"nucleus": "197Au"}, "method": {"name": "r²SCAN", "program": "dft", "known_error": "Those of linear gold(I) were 11 to 38% too small, and those of square-planar gold(III) up to 1.9 mm/s off, most of all where the measured one is near zero."}, "notes": ["Spin–orbit coupling is left out, which can move the gradients at and beside Au and In. In our tests it moved some heavy elements' by next to nothing, and Bi's in Bi₂Se₃ by over half.", "The line was fitted to shifts from −1.47 to +2.45 mm/s, so one outside that range may be further off."], "values": {"sites": {"Au": {"isomer_shift_mm_per_s": null, "quadrupole_splitting_mm_per_s": 0.23, "Vzz_1e21_V_per_m2": 2.2, "asymmetry": 0.14, "Vzz_axis": "at right angles to c (towards a neighbouring La)"}}}, "structure": {"cell": {"a": 7.19, "c": 5.731}, "sites": [["La", "2a", 0, 0, 0], ["Au", "8h", 0.3053, 0.3053, 0], ["In", "4d", 0, 0.5, 0.25]], "relaxed_in": "r²SCAN", "starting_structure": "a calculated one from the Alexandria database"}, "ground_state": {"method": "r²SCAN", "program": "dft", "energy_above_hull_meV_per_atom": 18, "magnetic_order": "none"}, "notes_on_the_results": {"notes": ["The parameters are for atoms at rest. Velocities are for the γ ray of 77.3 keV. The splitting has the sign of eQVzz, for the ground level's tabulated quadrupole moment Q of +547 mb (Stone, IAEA, INDC(NDS)-0833, 2021).", "At Au the isomer shift comes out as +2.89 mm/s.", "At Au, a coarser mesh of k-points changes the quadrupole splitting by 0.03 mm/s.", "By Löwdin's projections in the DFT code, Au's d orbitals hold 9.65 electrons, and dxy + dx²−y² − (dxz + dyz)/2 − dz² is 0.00, with z along the axis of Vzz. These counts move charge from anions to cations, so they compare only between sites with like neighbours, and to about 0.03 electron. A positive imbalance makes Vzz more positive, but uneven p orbitals, which aren't counted, often outweigh it.", "The isomer shift is against a source in Pt, from the density at the nucleus by a straight line that is fitted to the measured shifts of 12 sites. It misses those by nearly a fifth of their range, so the shift isn't given as a value."]}, "run_times": {"this_property": ["r²SCAN single point with electric field gradients (7 atoms, 14×14×14 k-mesh): 1.9 min on 4 vCPUs (Intel Xeon).", "r²SCAN single point with electric field gradients on a coarser k-mesh as a check (7 atoms, 11×11×11 k-mesh): 75 s on 4 vCPUs (Intel Xeon).", "r²SCAN single point (7 atoms, 9×9×9 k-mesh): 20 s on 4 vCPUs (AMD EPYC).", "Together these used 14 vCPU-minutes."]}}